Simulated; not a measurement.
{"formula": "Ca2Ti3O8", "space_group": "C2/m", "property": "Seebeck coefficient against doping and temperature", "of": {"carriers": "electrons"}, "method": {"name": "Boltzmann equation at a constant relaxation time, on r²SCAN's bands with spin–orbit coupling", "program": "The DFT code and BoltzTraP2 26.3.1"}, "notes": ["BoltzTraP2 interpolated the bands from 332 k-points that symmetry leaves distinct, and misses further points near the edges by about 2 meV.", "Each mass is that of one parabolic band with as many electrons and the same conductivity or Seebeck coefficient.", "The values without an axis are for grains of all orientations side by side. In so low a symmetry the axes are the conductivity's principal ones, which are found anew at each doping and temperature.", "While one sign of carrier conducts, the coefficient depends on how the relaxation time changes with energy, and not on its length. The second set of values has scattering in proportion to the density of states, which in doped crystals missed measurements by more, nearly always falling short, and sometimes had the wrong sign.", "Doping only moves the Fermi level in the static crystal's bands, which is crude at 10²¹ per cm³. Phonon drag and polarons are left out, and whether the crystal can be so doped or so heated isn't calculated.", "The remaining notes are on the crystal's structure and ground state.", "In a wide-gap oxide of Ti, V, Nb, Ta, Mo or W, the gap in r²SCAN is typically 0 to 15% below the measured edge of absorption, by our tests."], "caution": "Some of these results are doubtful; see the notes after them.", "structure": {"cell": {"a": 11.134, "b": 6.07, "c": 5.05, "beta": 110.51}, "sites": [["Ca", "4i", 0.2747, 0, 0.8382], ["Ti", "2a", 0, 0, 0], ["Ti", "4h", 0, 0.2662, 0.5], ["O", "4i", 0.0994, 0, 0.4054], ["O", "4i", 0.3965, 0, 0.548], ["O", "8j", 0.1037, 0.2201, 0.8933]], "relaxed_in": "r²SCAN", "starting_structure": "a calculated one from the Materials Project"}, "values": {"net_doping_per_cm3": [1e+18, 1e+19, 1e+20, 1e+21], "seebeck_coefficient_microvolt_per_K": {"300 K": [-672, -475, -283, -119], "600 K": [-766, -568, -371, -182], "900 K": [-809, -610, -412, -217]}, "seebeck_coefficient_with_scattering_by_density_of_states_microvolt_per_K": {"300 K": [-578, -381, -193, -70], "600 K": [-700, -502, -307, -140], "900 K": [-764, -566, -369, -185]}, "seebeck_coefficient_by_axis_microvolt_per_K": {"best conducting": {"300 K": [-640, -442, -251, -142], "600 K": [-797, -599, -401, -205], "900 K": [-830, -631, -433, -234]}, "second": {"300 K": [-722, -523, -327, -90], "600 K": [-729, -530, -334, -145], "900 K": [-776, -577, -379, -187]}, "third": {"300 K": [-634, -437, -246, -87], "600 K": [-723, -524, -327, -139], "900 K": [-763, -565, -367, -172]}}, "conductivity_over_relaxation_time_1e18_per_ohm_m_s": {"300 K": [0.013, 0.13, 1.2, 11], "600 K": [0.01, 0.1, 1.0, 9.6], "900 K": [0.009, 0.09, 0.89, 8.5]}, "conductivity_over_relaxation_time_by_axis_1e18_per_ohm_m_s": {"best conducting": {"300 K": [0.018, 0.18, 1.7, 18], "600 K": [0.017, 0.17, 1.7, 18], "900 K": [0.017, 0.17, 1.7, 17]}, "second": {"300 K": [0.015, 0.15, 1.6, 12], "600 K": [0.011, 0.11, 1.1, 8.8], "900 K": [0.0081, 0.081, 0.8, 7.0]}, "third": {"300 K": [0.0045, 0.045, 0.43, 2.9], "600 K": [0.0027, 0.027, 0.26, 2.1], "900 K": [0.0019, 0.019, 0.19, 1.6]}}, "fermi_level_above_the_conduction_band_bottom_eV": {"300 K": [-0.13, -0.07, -0.01, 0.08], "600 K": [-0.33, -0.21, -0.09, 0.05], "900 K": [-0.55, -0.37, -0.19, 0.0]}, "conductivity_mass_in_electron_masses": {"300 K": [2.2, 2.3, 2.3, 2.5], "600 K": [2.7, 2.7, 2.7, 2.9], "900 K": [3.1, 3.1, 3.1, 3.3]}, "seebeck_mass_in_electron_masses": {"300 K": [4.0, 4.0, 4.1, 4.5], "600 K": [4.1, 4.1, 4.1, 4.1], "900 K": [3.8, 3.8, 3.8, 3.7]}, "highest_power_factor_over_relaxation_time_1e10_W_per_m_K2_s": {"300 K": 16, "600 K": 32, "900 K": 40}, "doping_at_that_power_factor_per_cm3": {"300 K": 7e+20, "600 K": 1e+21, "900 K": 1e+21}, "seebeck_coefficient_at_that_power_factor_microvolt_per_K": {"300 K": -144, "600 K": -182, "900 K": -217}, "gap_of_these_bands_eV": 3.24}, "ground_state": {"method": "r²SCAN", "program": "dft", "energy_above_hull_meV_per_atom": 9, "magnetic_order": "none"}, "notes_on_the_results": {"notes": ["The bands have a gap of 3.24 eV, against a gap of 3.24 eV without spin–orbit coupling.", "Within 0.3 eV of their bottom, the conduction bands have minima at the zone-boundary point k = (0, 0, 0.5) (one valley), at Γ (one valley, 0.04 eV higher) and at a point near k = (0.14, 0, 0.35) (2 valleys, 0.17 eV higher). Here k is in the reciprocal axes of the conventional cell. Valleys with a barrier of under 15 meV between them count as one.", "The highest power factor is sought among the dopings of 10¹⁷ to 10²¹ per cm³ that give the coefficient the carriers' own sign, and leave the Fermi level within 0.5 eV of the gap. At 600 and 900 K it is still rising at one of those limits."], "on_the_method": {"known_error": "In our only tests with gaps over 1 eV in r²SCAN, on three oxides and TiCoSb, whose gaps reach 2.2 eV, it fell short of all 14 measured coefficients, typically by a third."}}, "run_times": {"this_property": ["r²SCAN+SOC single point with band energies, 2 runs (13 atoms, 60 k-points): 18 s (bands at 72 k-points) and 40 s (bands at 300 k-points) on 16 vCPUs (AMD EPYC).", "BoltzTraP2, band interpolation and Boltzmann transport (13 atoms, 16 bands, 332 irreducible k-points): 7 s on 4 vCPUs (AMD EPYC).", "BoltzTraP2, band interpolation and search for valleys (13 atoms, 16 bands, 332 irreducible k-points): 2 s on 4 vCPUs (AMD EPYC).", "Together these used 16 vCPU-minutes."]}}